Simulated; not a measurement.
{"material": "amorphous Co₄₄Fe₃₈Ta₁₁Zr₇", "nominal_atomic_percent": {"Co": 44.0, "Fe": 38.0, "Ta": 11.0, "Zr": 7.0}, "how_its_cells_were_made": "The learned potential PET-OMat-S 1.0 cooled 4 melts of about 100 atoms (starting temperature 1900 to 2000 K) at 15 to 130 K/ps, with its pressure corrected to DFT's, to 45% of their starting temperature, and then to 300 K in a few ps. VASP, in r²SCAN at one k-point, with collinear spin from a ferromagnetic start, then relaxed each glass's atoms and volume at 0 K. So fast a quench leaves more disorder than a real glass has, and the composition may really crystallise or unmix.", "cell": "Number 4 of 4. One cell's values scatter about the glass's.", "atoms_in_the_cell": {"Co": 45, "Fe": 39, "Ta": 11, "Zr": 7}, "structure": {"method": "A learned potential's quench, relaxed in r²SCAN by VASP.", "cubic_cell_side_angstrom": 10.93, "positions_angstrom": {"Co": [[5.67, 9.16, 9.18], [7.07, 6.9, 9.67], [10.38, 0.21, 9.72], [10.15, 0.44, 3.02], [1.04, 10.56, 7.71], [9.35, 0.49, 7.58], [3.08, 7.07, 6.05], [2.27, 5.21, 10.84], [10.63, 4.64, 3.35], [9.02, 0.5, 0.65], [1.54, 9.87, 10.27], [6.38, 4.37, 10.84], [1.55, 10.87, 3.28], [1.61, 1.18, 9.51], [6.42, 10.24, 3.66], [7.83, 0.94, 2.75], [10.71, 5.99, 0.55], [4.89, 2.5, 0.68], [5.74, 5.53, 3.62], [7.14, 6.44, 5.62], [2.49, 2.83, 0.14], [10.43, 4.38, 7.87], [5.11, 1.19, 2.69], [7.72, 9.63, 1.53], [0.16, 1.99, 7.87], [8.94, 4.73, 1.49], [4.21, 4.04, 9.84], [1.04, 3.85, 1.6], [2.56, 8.36, 4.02], [7.29, 10.3, 7.46], [2.93, 4.14, 6.0], [1.36, 5.68, 6.89], [9.93, 6.92, 2.93], [4.69, 9.59, 6.78], [4.51, 3.48, 4.3], [3.42, 5.91, 4.07], [3.4, 10.5, 8.96], [6.2, 8.26, 0.47], [7.17, 7.7, 3.04], [7.96, 0.98, 9.38], [2.66, 1.42, 7.19], [4.92, 5.4, 5.91], [3.88, 8.99, 10.77], [7.11, 1.89, 7.2], [3.62, 5.61, 8.01]], "Fe": [[2.41, 9.18, 1.77], [8.49, 7.28, 1.02], [7.89, 2.57, 0.21], [9.63, 9.48, 6.36], [4.59, 2.95, 7.21], [3.75, 10.5, 3.68], [9.6, 7.12, 9.66], [6.09, 2.44, 9.39], [3.84, 1.75, 9.48], [0.63, 2.28, 3.46], [0.75, 5.94, 9.22], [9.19, 2.79, 4.14], [2.61, 10.25, 5.83], [9.73, 4.99, 5.52], [10.44, 6.96, 7.26], [8.52, 5.12, 10.14], [8.25, 8.02, 7.67], [8.43, 3.21, 8.64], [2.76, 1.8, 4.85], [0.9, 6.38, 4.74], [8.14, 5.51, 3.59], [2.08, 4.14, 3.74], [9.31, 7.37, 5.16], [8.22, 0.67, 5.28], [4.99, 9.44, 2.02], [10.69, 8.98, 8.75], [4.21, 7.18, 1.87], [1.84, 7.55, 10.82], [7.18, 9.01, 5.63], [9.68, 2.55, 1.87], [9.3, 2.7, 6.46], [8.43, 5.64, 7.58], [2.95, 2.13, 2.43], [0.72, 3.32, 5.78], [0.36, 8.88, 3.84], [0.94, 8.49, 6.17], [5.38, 0.49, 8.15], [6.46, 6.05, 1.46], [3.29, 0.33, 0.72]], "Ta": [[5.6, 7.39, 7.48], [6.16, 4.75, 8.27], [8.21, 9.38, 9.91], [3.97, 4.62, 1.74], [4.56, 6.53, 10.23], [0.83, 0.97, 1.03], [2.1, 3.63, 8.45], [6.96, 3.86, 5.56], [0.11, 0.59, 5.46], [8.88, 9.47, 3.73], [1.58, 6.56, 2.23]], "Zr": [[2.57, 8.14, 8.32], [6.71, 3.29, 2.56], [10.6, 3.26, 10.34], [10.59, 8.99, 1.04], [5.4, 0.92, 5.43], [5.04, 8.0, 4.5], [5.97, 0.23, 0.14]]}}, "density": {"method": "The volume that VASP's r²SCAN gave after the learned potential's quench.", "known_error": "Against 31 measured amorphous metals it was 3% high on average, and its root-mean-square error in a change was 9%.", "g_per_cm3": 9.48}}